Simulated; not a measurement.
{"formula": "EuPdZn", "space_group": "Pnma", "property": "relaxed structure and formation energy", "method": {"name": "r²SCAN", "program": "dft", "known_error": "On alloys and other crystals with few anions or none in our tests, it missed measured formation enthalpies by 0.05 eV per atom and volumes by 1.5% on average. Its competing phases and elements may have used one too. Put on one zero, their energies agreed within 0.13 meV per atom in nine of ten, but about one magnetic run in fifty ended in another state."}, "notes": ["A learned potential took the relaxation's first steps, and DFT finished it. No distortion of lower symmetry was looked for, except any that an order of spins or orbitals brings, so the crystal may be unstable against one.", "The hull is built from a list of measured and predicted phases of these elements, in the same method. Most of those were relaxed by a learned potential and then loosely by DFT, which in a few left the potential's cell as it was.", "In our tests the cohesive energies of 22 transition metals missed by 0.4 eV per atom on average, and a compound carries its elements' errors in proportion.", "The states at the Fermi level are averaged over about 0.1 eV.", "r²SCAN puts Eu's filled 4f levels too high, which narrows the gap of a compound of divalent Eu or closes it, and its volume can be 5% too small.", "r²SCAN can choose the wrong magnetic order in a metal."], "caution": "Some of these results are doubtful; see the notes after them.", "structure": {"cell": {"a": 7.238, "b": 4.476, "c": 7.76}, "sites": [["Eu", "4c", 0.0123, 0.25, 0.1955], ["Pd", "4c", 0.296, 0.25, 0.9015], ["Zn", "4c", 0.1694, 0.25, 0.5787]], "relaxed_in": "r²SCAN", "before_relaxation": {"source": "a calculated one from the Materials Project", "space_group": "Pnma", "cell": {"a": 7.288, "b": 4.429, "c": 7.857}, "sites": [["Eu", "4c", 0.0132, 0.25, 0.195], ["Pd", "4c", 0.2931, 0.25, 0.8989], ["Zn", "4c", 0.1672, 0.25, 0.5774]]}}, "values": {"formation_energy_eV_per_atom": -0.653, "energy_above_hull_meV_per_atom": 0, "cohesive_energy_eV_per_atom": 3.24, "band_gap_eV": 0.0, "states_at_fermi_level_per_eV_per_atom": 0.57, "unenhanced_sommerfeld_coefficient_mJ_per_K2_per_mol_of_atoms": 1.34, "density_g_per_cm3": 8.55, "volume_Å3_per_atom": 20.95, "magnetic_order": "ferromagnetic", "kind_of_order_is_decided_in_this_method": true, "net_moment_μB_per_formula_unit": 7.12, "dimensions_of_bonding": 3, "is_polar": false, "nearest_neighbours_Å": {"Pd–Zn": 2.64, "Eu–Pd": 3.07}, "neighbours": {"Eu": "6 Pd at 3.07 to 3.50 Å, 6 Zn at 3.13 to 3.34 Å and 4 Eu (2 at 3.72 and 2 at 3.77 Å)", "Pd": "4 Zn (2 at 2.64, 1 at 2.67 and 1 at 2.71 Å) and 6 Eu at 3.07 to 3.50 Å", "Zn": "4 Pd (2 at 2.64, 1 at 2.67 and 1 at 2.71 Å) and 6 Eu at 3.13 to 3.34 Å"}, "shortest_distances_of_other_pairs_Å": {"Zn–Zn": 3.54}, "lowest_mixture_of_other_formulas": [{"formula": "Eu2Pd2Zn", "space_group": "Immm", "share_of_atoms": 0.625, "formation_energy_eV_per_atom": -0.686, "structure_is_from": "Alexandria"}, {"formula": "EuPd2Zn3", "space_group": "P6/mmm", "share_of_atoms": 0.25, "formation_energy_eV_per_atom": -0.597, "structure_is_by_analogy": true}, {"formula": "EuZn2", "space_group": "Imma", "share_of_atoms": 0.125, "formation_energy_eV_per_atom": -0.324, "structure_is_from": "the Materials Project"}], "energy_above_that_mixture_meV_per_atom": -34}, "notes_on_the_results": {"notes": ["The formation energy is relative to distorted bcc Eu (antiferromagnetic in r²SCAN), fcc Pd (ferromagnetic in r²SCAN, unlike the real metal; the moments lower it by about 10 meV per atom) and hcp Zn.", "Learned potentials relaxed some other structures of this formula and put them higher, and DFT didn't calculate them, so one may still be lower. The nearest is in space group P-62m, and is estimated to lie about 40 meV per atom higher.", "The relaxed crystal is itself among the listed phases, one from the Materials Project, and the Materials Project or the COD lists a sample in its space group."]}, "run_times": {"relaxation_and_ground_state": ["r²SCAN single point (12 atoms, 54 k-points, spin-polarised): 27 s on 4 vCPUs (AMD EPYC).", "r²SCAN single point, 17 runs (spin-polarised): from 12 s (12 atoms, 200 k-points, light settings) to 66 s (24 atoms, 192 k-points) on 16 vCPUs (AMD EPYC), summing to 9.2 min.", "r²SCAN relaxation, 3 runs (spin-polarised): from 30 s (12 atoms, 160 k-points, 6 steps) to 1.8 min (24 atoms, 192 k-points, 4 steps) on 16 vCPUs (AMD EPYC), summing to 3.8 min.", "r²SCAN single point with band energies (12 atoms, 384 k-points, bands at 176 k-points, spin-polarised): 48 s on 16 vCPUs (AMD EPYC).", "Together these used 3.7 vCPU-hours."]}}